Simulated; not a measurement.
{"formula": "Cs4Y3UTe8", "space_group": "R-3m", "property": "band gap", "method": {"name": "HSE06, without phonons or spin–orbit coupling", "program": "dft", "known_error": "We have no test on such magnets, and in our tests on four magnetic dioxides of actinides HSE06 missed the measured gap by 0.3 eV on average."}, "notes": ["Whether the gap is direct is left open, since the calculated cell is nearly 4 copies of a smaller one, whose bands it folds together.", "Spin–orbit coupling, which is left out, splits the 5f bands of uranium, and may change this gap markedly.", "HSE06 with spin–orbit coupling isn't set up here for magnets.", "The remaining notes are on the crystal's structure and ground state.", "A partly filled 5f shell has several states in r²SCAN, and a calculation can end in one that is up to 0.1 eV per atom above the lowest, with another gap and another ranking of the magnetic orders.", "The ground state's moments on uranium are the spins alone, without the orbital moments that spin–orbit coupling brings. The real moments on uranium, and their order, may be quite different, or they may vanish.", "The ground state's two gaps alone don't show whether spin–orbit coupling has inverted the bands.", "r²SCAN+rVV10 can choose the wrong magnetic order, or give one to a crystal that really has none."], "caution": "The crystal's structure or ground state is in some doubt; see the notes after the results.", "structure": {"cell": {"a": 9.077, "c": 26.589}, "sites": [["Cs", "3a", 0, 0, 0], ["Cs", "9e", 0.5, 0, 0], ["Y", "9d", 0.5, 0, 0.5], ["U", "3b", 0, 0, 0.5], ["Te", "6c", 0, 0, 0.2303], ["Te", "18h", 0.1634, 0.8366, 0.1022]], "relaxed_in": "r²SCAN+rVV10", "starting_structure": "a calculated one from the Alexandria database"}, "values": {"band_gap_eV": 1.28, "gap_type": null, "least_direct_gap_eV": null, "band_gap_with_spin_orbit_eV": null}, "ground_state": {"method": "r²SCAN+rVV10", "program": "dft", "energy_above_hull_meV_per_atom": 0, "band_gap_eV": 0.32, "band_gap_with_spin_orbit_eV": 0.15, "magnetic_order": "ferromagnetic", "kind_of_order_is_decided_in_this_method": false}, "notes_on_the_results": {"notes": ["The remaining notes are on the crystal's structure and ground state.", "The magnetic order is undecided, since the lowest states are too close to rank with confidence. The spins lie 9.1 Å or more apart and hardly couple, so they would be paramagnetic at all but the lowest temperatures.", "The gap depends on the order: in r²SCAN+rVV10 and on the same k-points, another state, with opposed spins and no net moment, has a gap that is 0.05 eV wider."]}, "run_times": {"this_property": ["HSE06 single point with band energies (16 atoms, 16 k-points, bands at 2 k-points, spin-polarised): 9.9 min on 16 vCPUs (Intel Xeon).", "HSE06 single point with band energies (16 atoms, 16 k-points, bands at 2 k-points, spin-polarised): 4.0 min on 32 vCPUs (Intel Xeon).", "PBEsol+U single point, 3 runs (16 atoms, 9 k-points, spin-polarised): 28 s to 3.6 min each on 4 vCPUs (Intel Xeon), summing to 6.0 min.", "PBEsol+U search for the lowest filling of the orbitals (16 atoms, 9 k-points, spin-polarised, light settings): 5.6 min on 4 vCPUs (Intel Xeon).", "Together these used 5.5 vCPU-hours."]}}